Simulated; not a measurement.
{"formula": "Nb6C5", "space_group": "C2/m", "property": "surface energy and work function", "of": {"face": "(1 0 -1)", "termination": "Nb, with Nb4C5 at 0.13 Å beneath it as cut"}, "method": {"name": "r²SCAN on a slab", "program": "dft", "known_error": "In our r²SCAN tests, work functions were 0.2 eV too low on average and up to 0.7 (37 faces of 16 crystals), and five elements' mean surface energies within 21% of measurement; compounds' are untested."}, "notes": ["The surface stress is rough: in our test on one face of a metal, it went from 0.8 to 1.9 N/m with the mesh and the thickness.", "The cut breaks 40.0 Nb–Nb (3.07 to 3.35 Å) and 16.7 Nb–C (2.11 to 2.27 Å) bonds per nm², for the two new faces together.", "The slab is bare and stoichiometric. A learned potential (PET-OMat) chose its cut and starting positions, from which r²SCAN relaxed it. A reconstruction may have been missed, and no other thickness was tried."], "caution": "The crystal's structure or ground state is in some doubt; see the notes after the results.", "structure": {"cell": {"a": 5.489, "b": 9.495, "c": 5.479, "beta": 109.68}, "sites": [["Nb", "4i", 0.2358, 0, 0.7644], ["Nb", "8j", 0.2404, 0.1765, 0.2466], ["C", "2a", 0, 0, 0], ["C", "4g", 0, 0.3332, 0], ["C", "4h", 0, 0.1647, 0.5]], "relaxed_in": "r²SCAN", "starting_structure": "a measured one from the Crystallography Open Database", "slab": {"atoms": 55, "thickness_A": 11.2, "surface_cell": {"a": 6.32, "b": 9.5, "gamma": 90.0}}}, "values": {"surface_energy_J_per_m2": 1.98, "work_function_eV": 3.66, "tensile_surface_stress_averaged_over_directions_N_per_m": 3.6, "outer_atoms_move_out_from_slab_middle_A": {"Nb": -0.28}}, "ground_state": {"method": "r²SCAN", "program": "dft", "energy_above_hull_meV_per_atom": 0, "magnetic_order": "none"}, "notes_on_the_results": {"notes": ["The remaining notes are on the crystal's structure and ground state.", "Learned potentials relaxed some other structures of this formula and put them higher, and DFT didn't calculate them, so one may still be lower."]}, "run_times": {"this_property": ["The learned potential PET-OMat, screening and relaxations of candidate slabs, 3 runs (at most 112 atoms): from 43 s (1 face) to 4.6 min (17 faces) on 16 vCPUs (AMD EPYC), summing to 6.5 min.", "r²SCAN relaxation in a fixed cell, 3 runs (cell with vacuum, 5 steps): from 2.5 min (55 atoms, 24 k-points) to 6.1 min (66 atoms, 30 k-points) on 16 vCPUs (AMD EPYC), summing to 12 min.", "r²SCAN single point, 6 runs: from 17 s (11 atoms, 1,624 k-points) to 2.2 min (66 atoms, 63 k-points, cell with vacuum) on 16 vCPUs, summing to 7.5 min.", "Together these used 7.0 vCPU-hours.", "These runs were for 3 cuts of its faces together."]}}